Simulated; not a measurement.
{"formula": "Zr2AlSe", "space_group": "Cmcm", "property": "optical response and colour of a metal", "method": {"name": "r²SCAN", "program": "dft", "known_error": "In our tests on 21 metals, its reflectance near 633 nm missed the measured one by 4 percentage points in the median, but by 19 to 28 in copper, TiN and AuAl₂, and in an earlier test by 38 in VN."}, "notes": ["The spectrum is that of independent particles, without local fields or spin–orbit coupling. The free electrons' damping isn't calculated, but taken as 0.1 eV. The transitions between bands are smeared by 0.1 eV, and their lifetimes, which would smooth peaks and dips, are left out.", "A reflectance is a flat surface's at normal incidence, and the colour is that of its mirror reflection in daylight. They and ε are means over polarisations. The film is free-standing and has that mean ε, and the sunlight is AM1.5G. The sphere is far smaller than the wavelength, and a value for a range is a mean over photon energy.", "The lowest plasmon is taken as the first energy at which ε₁ rises through zero with an ε₂ under 2, or under 5 if that zero is sharp. The strongest peak of energy loss can lie far higher. Over 8 eV ε₁ often grazes zero, so the plasmon can be many eV wide, and another zero could have counted. Its energy hasn't been tested against measurement."], "structure": {"cell": {"a": 3.741, "b": 22.08, "c": 3.887}, "sites": [["Zr", "4c", 0, 0.0716, 0.25], ["Zr", "4c", 0, 0.3358, 0.25], ["Al", "4c", 0, 0.4629, 0.25], ["Se", "4c", 0, 0.1979, 0.25]], "relaxed_in": "r²SCAN", "starting_structure": "a guess, made by putting other elements into another crystal's structure, and relaxing or resizing it with learned potentials"}, "values": {"unscreened_plasma_energy_of_free_electrons_eV": 3.36, "least_unscreened_plasma_energy_over_polarisations_eV": 1.25, "polarisation_of_plasmon_and_onset": "along a", "lowest_plasmon_eV": 17.95, "interband_onset_eV": null, "reflectance_percent": {"450 nm": 41, "550 nm": 46, "633 nm": 48, "650 nm": 48}, "permittivity_at_633_nm": {"ε1": 3.2, "ε2": 17}, "interband_ε2": {"0.5 eV": 22, "0.75 eV": 22, "1 eV": 20, "1.25 eV": 20, "1.5 eV": 19, "2 eV": 16, "3 eV": 10, "5 eV": 8.8}, "colour_CIELAB": {"L*": 73, "a*": 1, "b*": 5, "C*": 5}, "sunlight_absorbed_by_an_opaque_piece_percent": 50, "daylight_through_a_10_nm_film_percent": 31, "width_of_hyperbolic_range_eV": 0.19, "absorption_of_a_small_sphere_in_water_um2_per_um3": {"400 to 700 nm": 17, "700 to 1350 nm": 6.3}, "mean_interband_ε2_from_800_to_2500_nm": 21}, "ground_state": {"method": "r²SCAN", "program": "dft", "energy_above_hull_meV_per_atom": 17, "magnetic_order": "none"}, "notes_on_the_results": {"notes": ["The free electrons' plasma energy is 3.36 eV (4.2 along a, 1.3 along b and 3.9 along c). The plasmon is given for light polarised along a, where the crystal conducts best. That polarisation's ε₁ first rises through zero at 1.63 eV, but with an ε₂ of 14 that is too damped to count as a plasmon. The lowest zero that is sharp, or has little loss, is the plasmon at 17.95 eV.", "Up to 8 eV, the mean ε₂ of the transitions between bands has a local peak of 11 at 6.3 eV. For light polarised along a, the ε₂ of the transitions between bands is already over 1 at 0.3 eV, the lowest energy that is looked at, so no onset is given. A clear window, in which it stays under 1 just above the plasmon, is looked for only where the plasmon lies under 5 eV.", "At 633 nm, depending on the polarisation, it reflects 46% along a, 51% along b and 46% along c, a contrast of 5 points.", "The absorption of a small sphere of it in water has no strong, clear peak between 0.5 and 5 eV, but rises to 43 μm² per μm³ by 5 eV. The sphere's plasmon needs ε₁ near −3.5 and a small ε₂.", "From 0.35 eV to 0.54 eV the crystal is hyperbolic: ε₁ is negative for one polarisation and positive for another, and in both larger in size than ε₂. The loss matters least at 0.39 eV, where ε is −92 + 63i along a, 17 + 11i along b and −72 + 56i along c. Its lower end is set by the positive ε₁, and just beyond it ε is 13 + 13i along b. Its upper end is set by the negative ε₁, and just beyond it ε is −41 + 41i along a."]}, "run_times": {"this_property": ["r²SCAN single point with independent-particle optics (8 atoms, 495 k-points, 111 bands, k·p interpolation between the k-points): 81 s on 4 vCPUs (AMD EPYC)."]}}